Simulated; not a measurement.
{"formula": "Nd2Zr2O7", "space_group": "Fd-3m", "property": "relaxed structure and ground state", "method": {"name": "r²SCAN+D4", "program": "our DFT code", "in_general": "The crystal is relaxed with density functional theory in our DFT code, a plane-wave PAW code, using r²SCAN+D4, with spin. That is r²SCAN, a meta-GGA functional, with the D4 correction for dispersion forces. DFT starts from a learned potential's guess (PET-MAD or PET-OMat) where that lies near the starting structure, and from the starting structure too where the guess goes far. A few collinear magnetic orders are tried wherever a moment survives, and the relaxation keeps the starting symmetry unless such an order lowers it. All this is at 0 K, for perfectly ordered crystals, without zero-point energy, spin–orbit coupling or a Hubbard U. D4 adds an attraction between pairs of atoms, whose strength goes by their elements, their numbers of neighbours and their estimated charges, and a term for triples. For many elements the pairs' strength can change abruptly with the number of neighbours, which put steps of up to 40 meV per atom in the energies of their measured crystals as we scaled the cells. Such steps turned up with Be, Na, Mg, K, Ca, Cr, Mn, Fe, Co, Ni, Rb, Sr, Tc, Ru, Pd, In, Sn, Cs, Ba, Eu, Re, Os, Tl and Pb, though seldom with some of them. Smaller ones, of up to about 7 meV per atom, also turned up with some of the other elements, most often Mo and W.", "caveats": ["Holding 4f in the core leaves false steps in formation energy. Beyond La's own error against measurement, our sesquioxides in plain r²SCAN are bound too weakly by 0.4 eV for each Pr, 0.25 for Nd and 0.1 for Sm, and too strongly by up to 0.1 for Tb to Er and 0.2 for Tm.", "The steps are smaller in alloys. The energy above competing phases mostly cancels these steps. A frozen 4f shell overstates the lanthanides' contraction. In our r²SCAN tests against measured cells, insulators' volumes were typically 2% too large with Pr or Nd and 1 to 2% too small with Dy to Tm, against 0.5% too large with Y, La or Lu.", "Our PAW files hold the 4f electrons of Nd in the core, as those of a trivalent ion, so its 4f moments and levels are left out unless a method treats that shell by name."]}, "notes": ["Nd is calculated as trivalent, with its 4f electrons held in the core, so their moment and levels are left out. Its PAW file is pslibrary's, regenerated by Quantum ESPRESSO 7.5's atomic code with an added f projector that was set by agreement with VASP.", "Holding 4f in the core leaves false steps in formation energy. Beyond La's own error against measurement, our sesquioxides in plain r²SCAN are bound too weakly by 0.4 eV for each Pr, 0.25 for Nd and 0.1 for Sm, and too strongly by up to 0.1 for Tb to Er and 0.2 for Tm. Gd's and Lu's, with 4f in the valence, are 0.15 and 0.2 too weak on that scale. The steps are smaller in alloys. The energy above competing phases mostly cancels these steps. A frozen 4f shell overstates the lanthanides' contraction. In our r²SCAN tests against measured cells, insulators' volumes were typically 2% too large with Pr or Nd and 1 to 2% too small with Dy to Tm, against 0.5% too large with Y, La or Lu."], "values": {"volume_Å3_per_atom": 13.88, "density_g_per_cm3": 6.34, "formation_energy_eV_per_atom": -3.8, "band_gap_eV": 4.11, "least_direct_gap_eV": 4.13, "magnetic_order_without_4f_moments": "none"}, "structure": {"origin_choice": 2, "cell": {"a": 10.689}, "sites": [["Nd", "16c", 0, 0, 0], ["Zr", "16d", 0.5, 0.5, 0.5], ["O", "8a", 0.125, 0.125, 0.125], ["O", "48f", 0.4156, 0.125, 0.125]], "relaxed_in": "r²SCAN+D4", "starting_structure": "a measured one from the Crystallography Open Database", "before_relaxation": {"space_group": "Fd-3m", "origin_choice": 2, "cell": {"a": 10.684}, "sites": [["Nd", "16c", 0, 0, 0], ["Zr", "16d", 0.5, 0.5, 0.5], ["O", "8a", 0.125, 0.125, 0.125], ["O", "48f", 0.4154, 0.125, 0.125]]}}, "measured": ["Measured at an unlisted temperature: a = 10.684 Å (Physica Status Solidi, Sectio B: Basic Research 101, 765, 1980; COD 1530978). The relaxed volume is 0.1% larger. In the measured cell, the relaxed fractional coordinates put every atom within 0.01 Å of its measured place."], "notes_on_the_results": {"notes": ["Relaxed Nd₂Zr₂O₇: space group Fd-3m, 22 atoms in the primitive cell, 13.88 Å³ per atom, 6.34 g/cm³", "Neighbours: Nd has 8 O (2 at 2.31 and 6 at 2.59 Å). Zr has 6 O at 2.09 Å [ZrO₆ octahedron, angles 82 to 98°]. O1 has 4 Nd at 2.31 Å. O2 has 2 Zr at 2.09 Å (129° apart) and 2 Nd at 2.59 Å. The shortest Nd–Nd distance is 3.78 Å, Nd–Zr 3.78 Å and Zr–Zr 3.78 Å.", "Formation energy: −3.800 eV per atom, from double hcp Nd (space group P6_3/mmc), ω-Zr (space group P6/mmm; r²SCAN+D4 puts this form 13 meV per atom lower than hcp Zr) and O₂ molecules.", "Magnetism: no moments survive from a start with parallel spins. Nd's 4f moment is left out, since its 4f electrons are held in the core.", "Band gap (r²SCAN+D4): 4.11 eV, indirect, from X to Γ. The least direct gap is 4.13 eV, at Γ."]}, "run_times": {"this_calculation": ["The learned potential PET-OMat, first guess at the structure, which DFT may not use (22 atoms): 9 s on 4 vCPUs (AMD EPYC).", "Our DFT code, r²SCAN+D4 single point, 2 runs (22 atoms): 10 s (3×3×3 k-mesh, spin-polarised) and 16 s (5×5×5 k-mesh) on 4 vCPUs (AMD EPYC).", "Our DFT code, r²SCAN+D4 relaxation (22 atoms, 3×3×3 k-mesh, 5 steps): 31 s on 4 vCPUs (AMD EPYC).", "Our DFT code, r²SCAN+D4 single point with band energies, 2 runs (22 atoms, 3×3×3 k-mesh): 10 s (bands at 5 k-points) and 13 s (bands at 20 k-points) on 4 vCPUs (AMD EPYC).", "Together these used 5.9 vCPU-minutes."]}}